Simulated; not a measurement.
{"formula": "C14H18Cl2N2", "space_group": "C2", "property": "spin–orbit splittings at the band edges", "method": {"name": "r²SCAN with spin–orbit coupling", "program": "dft", "known_error": "In our tests on 11 semiconductors with no atom heavier than tellurium, r²SCAN's split-off energies were typically 5% under the measured ones (in Carrier and Wei, arXiv:cond-mat/0403409), while its gaps are usually too narrow, and its spin splittings have had only one test against measurement (Sakano et al., arXiv:1205.3005)."}, "notes": ["The bands, and so the gap, were made self-consistent with spin–orbit coupling, with no atom moved.", "Coordinates of k are in the reciprocal axes of the conventional cell.", "The remaining notes are on the crystal's structure and ground state.", "In a crystal of molecules, the gap in r²SCAN+rVV10 was typically 35 to 45% narrower than by G₀W₀ in our tests."], "structure": {"cell": {"a": 23.865, "b": 6.107, "c": 4.735, "beta": 101.58}, "sites": [["C", "4c", 0.0299, 0, 0.4765], ["C", "4c", 0.047, 0.8284, 0.3178], ["C", "4c", 0.0566, 0.3416, 0.7817], ["C", "4c", 0.0702, 0.1608, 0.5926], ["C", "4c", 0.1018, 0.8166, 0.2619], ["C", "4c", 0.1254, 0.1489, 0.5366], ["C", "4c", 0.1402, 0.9801, 0.3707], ["H", "4c", 0.0109, 0.3544, 0.7734], ["H", "4c", 0.0162, 0.7024, 0.2355], ["H", "4c", 0.0777, 0.3112, 1.0058], ["H", "4c", 0.0726, 0.4981, 0.719], ["H", "4c", 0.1148, 0.6832, 0.1388], ["H", "4c", 0.1566, 0.2734, 0.624], ["H", "4c", 0.2042, 0.8397, 0.1913], ["H", "4c", 0.2054, 0.1172, 0.1983], ["H", "4c", 0.2288, 0.974, 0.5003], ["N", "4c", 0.1975, 0.9767, 0.3082], ["Cl", "4c", 0.2131, 0.4715, 0.1205]], "relaxed_in": "r²SCAN+rVV10", "starting_structure": "a measured one from the Crystallography Open Database"}, "values": {"r²SCAN_gap_without_the_coupling_eV": 4.07, "r²SCAN_gap_with_the_coupling_eV": 4.07, "valence_top_at": "near k = (0.17, 0, −0.5)", "conduction_bottom_at": "near k = (0.17, 0.5, 0)", "valence_spin_splitting_meV": 2, "valence_spin_splitting_coefficient_α_eV_Å": "under 0.05", "conduction_spin_splitting_meV": 0, "conduction_spin_splitting_coefficient_α_eV_Å": "under 0.05"}, "ground_state": {"method": "r²SCAN+rVV10", "program": "dft", "energy_above_hull_meV_per_atom": 131, "magnetic_order": "none"}, "notes_on_the_results": {"notes": ["Without the coupling, neither edge is a threefold level that lies clear of the other bands, so no split-off energy is given.", "Spins at the valence edge: the band's two branches lie 2.0 meV apart. The edge lies 0.045 Å⁻¹ from the zone-boundary point k = (0, 0, 0.5), where time reversal makes them meet, and under 1 meV higher than the band there. Near that point they have no splitting that is linear in k, or one with a coefficient under 0.05 eV Å. The fit gives about 0.023, which is too small to be resolved here.", "Spins at the conduction edge: the band's two branches lie within 1 meV of each other. Near the zone-boundary point k = (0.5, 0.5, 0) they have no splitting that is linear in k, or one with a coefficient under 0.05 eV Å."]}, "run_times": {"this_property": ["r²SCAN single point (36 atoms, 25 k-points): 8 s on 4 vCPUs (Intel Xeon).", "r²SCAN single point (36 atoms, 120 k-points): 7 s on 16 vCPUs (AMD EPYC).", "r²SCAN single point with band energies, 2 runs (36 atoms, 25 k-points): 6 s (bands at 31 k-points) and 12 s (bands at 64 k-points) on 16 vCPUs (AMD EPYC).", "r²SCAN+SOC single point with band energies (36 atoms, 25 k-points, with a search for the band edges over many further k-points): 44 s on 16 vCPUs (AMD EPYC).", "Together these used 19 vCPU-minutes."]}}